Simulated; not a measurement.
{"title": "an adsorbed RuF taking F from the terrace, and leaving as RuF₂, on Ru(10-10) with 4 F on the cell's terrace", "sort": "a metal adatom's uptake of a ligand, and its desorption", "process": "chemical etching, by neutral molecules or atoms in a vacuum, with no ions, light or solvent", "equation": "*RuF + *F → RuF₂(g)", "notation": "A star marks an atom or group that is bound to the metal, and (g) one molecule in the gas. The adatom is written with every ligand that touches it, whether or not that also touches the terrace.", "surface": "Ru(10-10), with one Ru adatom as *RuF, and 4 further F on the terrace in each cell (4.4 per nm²). A learned potential relaxed 240 arrangements, and DFT 3 of the lowest that have just those ligands on the adatom, a further F near it and a whole terrace. The lowest that kept those ligands and the terrace in DFT began the search for paths. But the energies count from a form that r²SCAN+rVV10 puts about 0.07 eV lower. It came from a later check, which compared the minima that DFT had already met with any new ones that a learned potential proposed and DFT relaxed, with the further F at any distance. Another may be lower still.", "series": [{"series": "A metal's adatom takes a ligand from the terrace and desorbs (the element that it takes: F; the atoms of that element that it already has: 1; its other ligands, which are O atoms: 0; the atoms of that element on the cell's terrace: 4)", "what_changes": "the metal and its face", "here": "Ru on Ru(10-10)"}, {"series": "A metal's adatom takes a ligand from the terrace and desorbs (the metal and its face: Ru on Ru(10-10); the atoms of that element that it already has: 1; its other ligands, which are O atoms: 0; the atoms of that element on the cell's terrace: 4)", "what_changes": "the element that it takes", "here": "F"}, {"series": "A metal's adatom takes a ligand from the terrace and desorbs (the metal and its face: Ru on Ru(10-10); the element that it takes: F; its other ligands, which are O atoms: 0; the atoms of that element on the cell's terrace: 4)", "what_changes": "the atoms of that element that it already has", "here": 1}, {"series": "A metal's adatom takes a ligand from the terrace and desorbs (the metal and its face: Ru on Ru(10-10); the element that it takes: F; the atoms of that element that it already has: 1; the atoms of that element on the cell's terrace: 4)", "what_changes": "its other ligands, which are O atoms", "here": 0}, {"series": "A metal's adatom takes a ligand from the terrace and desorbs (the metal and its face: Ru on Ru(10-10); the element that it takes: F; the atoms of that element that it already has: 1; its other ligands, which are O atoms: 0)", "what_changes": "the atoms of that element on the cell's terrace", "here": 4}], "method": {"slab": "The slab was cut from the bulk crystal, with 8 atomic layers. The lowest 4 are held at the bulk's places. For this record DFT relaxed all but the 32 held atoms of the slab's 70 (Ru₆₅F₅), in a periodic cell of 10.79 by 10.07 Å at 122° (0.92 nm²) that is 22.5 Å high.", "dft": "Plane-wave PAW DFT, with a cutoff of 570 eV (around which the plane waves fade out), a 3×3 mesh of k-points centred on Γ, Gaussian smearing of 0.2 eV and a dipole correction. Each gas is one molecule in a box, at the same cutoff. Structures were converged on r²SCAN+rVV10's own forces, to 0.03 eV/Å unless a doubt says otherwise, by our optimiser, in which a learned potential only chooses the next point. Each energy is then a single point with a search for lower electronic states, magnetic ones included.", "search": "Paths were searched with the potential PET-MAD (PET-MAD-S 1.6, learned from r²SCAN without spin), with D3(BJ) added. From 4 choices of reacting atoms it relaxed 381 poses with the bonds half made, tried to climb from 11 of them to saddles, and drove the bonds from 40 other starts, and found 46 paths, repeats included. The choices were of these sorts: with F pulled along the terrace; with F pulled off the terrace. 4 of the lowest paths were then tried in DFT. The record gives the lowest, preferring those without side reactions. Each saddle has a negative curvature in DFT, and was followed down on both sides. A lower path, or another reaction altogether, may exist. Beside those counts, a second search from 49 new starts, with another learned potential, offered DFT two further paths. The path leaves out a move of over 1 Å on the terrace. So a learned potential tried 268 hops, turns and uptakes, in search of a whole route, with any minima that the terrace's symmetry or an exchange of like atoms relates taken as one. DFT sized 3 routes, by a few steps of relaxation at new minima, and across the proposed modes of new saddles.", "zero_point_terms": "They are harmonic, from the vibrations of 8 atoms at and around the reacting bonds, with all the others held.", "warnings": "The optimiser's points go through the program's interface for dynamics, which can warn of a trajectory's energy whenever the search jumps to an unrelated structure. A real change of electronic state at a given structure shows against its single point, and is then listed as a doubt."}, "known_errors": ["This sort of step hasn't been checked against measurements. In a related check of 14 measured bonds of H, O, Cl and I atoms to metals, r²SCAN+rVV10 overbound by a mean 12% (28% in the four with a halogen), where RPBE erred by 5%.", "In 25 such steps whose site and path were searched again, from other seeds and harder, the barrier moved by a mean 0.09 eV (16%). It fell by 0.1 to 0.2 eV in four, and rose by 0.1 to 0.5 eV in six. ", "Energies are electronic ones, extrapolated to no smearing, with no zero-point, thermal or entropy terms and no spin–orbit coupling. They hold for this slab and coverage, and the slab's size wasn't varied for this case.", "The adatom stands for one that a step edge, an ion or earlier etching has supplied, and the cost of making it isn't included. Real metals often etch through a thicker reacted layer, or as dimers and trimers, which weren't calculated."], "doubts": ["The leaving molecule has an open shell, for which semilocal DFT without spin–orbit coupling is less sure. That bears only on the energies to the gas.", "Some of these results are doubtful; see the notes after them."], "reacting_bonds": {"mechanism_searched": "The adatom binds one more F, which may also stay bound to the terrace. The path ends at the adsorbed RuF₂, if that has a minimum, and the desorption is then given only as an energy.", "bonds_to_form": ["Ru65–F67"], "bonds_free_to_break_or_stay": ["Ru59–F67"]}, "outcome": "One saddle was found on the path. The step's largest rise is from the surface before the step to the products apart. The barrier counts from before a move of 2.6 Å to the path's start, whose own saddle wasn't located. At the path's end the new ligand is on 2 terrace atoms.", "values": [{"quantity": "barrier", "definition": "The energy of the saddle less that of the surface before the step. The path itself starts 0.06 eV above the latter, and no saddle between those two was converged.", "eV": {"r²SCAN+rVV10": 0.34, "rev-vdW-DF2": 0.55, "RPBE": 0.6}, "agreement": "The slab's 2 methods with dispersion span 0.21 eV, or 62% of r²SCAN+rVV10's value.", "zero_point_term_to_add_eV": {"r²SCAN+rVV10": -0.02}}, {"quantity": "reverse barrier", "definition": "The energy of the saddle less that of the path's end.", "eV": {"r²SCAN+rVV10": 0.21, "rev-vdW-DF2": 0.27, "RPBE": 0.13}, "agreement": "The slab's 2 methods with dispersion span 0.06 eV, or 29% of r²SCAN+rVV10's value.", "zero_point_term_to_add_eV": {"r²SCAN+rVV10": -0.02}}, {"quantity": "largest rise", "definition": "Each method's own largest rise from one state to a later one, between the reactants and the products, among the states that it calculated. In r²SCAN+rVV10 it's from the surface before the step to the products apart.", "eV": {"r²SCAN+rVV10": 4.49, "rev-vdW-DF2": 4.9, "RPBE": 3.65}, "agreement": "The slab's 2 methods with dispersion span 0.41 eV, or 9% of r²SCAN+rVV10's value.", "zero_point_term_to_add_eV": {"r²SCAN+rVV10": -0.03}}, {"quantity": "reaction energy", "definition": "The energy of the products apart less that of the surface before the step. It's negative where the step releases energy. The surface after is the lowest of 3 relaxed forms.", "eV": {"r²SCAN+rVV10": 4.49, "rev-vdW-DF2": 4.9, "RPBE": 3.65}, "agreement": "The slab's 2 methods with dispersion agree on the sign, and span 0.41 eV, or 9% of r²SCAN+rVV10's value. RPBE, without dispersion, has the same sign as r²SCAN+rVV10.", "zero_point_term_to_add_eV": {"r²SCAN+rVV10": -0.03}}, {"quantity": "reaction energy before anything leaves", "definition": "The energy of the path's end less that of the surface before the step. The path's end may not be the adsorbed product's lowest form.", "eV": {"r²SCAN+rVV10": 0.13, "rev-vdW-DF2": 0.28, "RPBE": 0.47}, "zero_point_term_to_add_eV": {"r²SCAN+rVV10": 0.01}}, {"quantity": "desorption energy of what leaves", "definition": "The energy of the products apart less that of the path's end. It includes the surface's relaxation afterwards, and no barrier to it was searched for. The path's end may not be the adsorbed product's lowest form.", "eV": {"r²SCAN+rVV10": 4.35, "rev-vdW-DF2": 4.61, "RPBE": 3.19}, "agreement": "The slab's 2 methods with dispersion agree on the sign, and span 0.26 eV, or 6% of r²SCAN+rVV10's value. RPBE, without dispersion, has the same sign as r²SCAN+rVV10.", "zero_point_term_to_add_eV": {"r²SCAN+rVV10": -0.04}}], "rate_constants": {"about": "log₁₀ of rates in s⁻¹ over one saddle at one site, by harmonic transition-state theory. Each takes its method's energies, and r²SCAN+rVV10's quantum vibrations of the atoms that the zero-point terms cover, with those under 50 cm⁻¹ raised to that. The spread is that of the methods with dispersion. It isn't the whole error, since tunnelling, other paths, anharmonic motion and the other atoms' entropy are left out. None is given where a barrier is too low for the theory, or from a molecule that the method binds by under 3kT. They haven't been checked against measurements, and aren't rates of growth or etching.", "tables": [{"of": "From the surface before the step over the saddle. The products lie above this saddle, so the whole step can be far slower.", "rates": [{"celsius": 25, "log10_per_second": {"r²SCAN+rVV10": 7.0, "rev-vdW-DF2": 3.3, "RPBE": 2.5}, "spread_in_decades": 3.7}, {"celsius": 250, "log10_per_second": {"r²SCAN+rVV10": 9.3, "rev-vdW-DF2": 7.3, "RPBE": 6.8}, "spread_in_decades": 2.0}, {"celsius": 600, "log10_per_second": {"r²SCAN+rVV10": 10.6, "rev-vdW-DF2": 9.4, "RPBE": 9.1}, "spread_in_decades": 1.2}]}, {"of": "Backwards from the path's end over the saddle.", "rates": [{"celsius": 25, "log10_per_second": {"r²SCAN+rVV10": 9.8, "rev-vdW-DF2": 8.7, "RPBE": 11.1}, "spread_in_decades": 1.1}, {"celsius": 250, "log10_per_second": {"r²SCAN+rVV10": 11.3, "rev-vdW-DF2": 10.6, "RPBE": 12.0}, "spread_in_decades": 0.7}, {"celsius": 600, "log10_per_second": {"r²SCAN+rVV10": 12.1, "rev-vdW-DF2": 11.7, "RPBE": null}, "spread_in_decades": 0.4}]}]}, "notes": ["In the surface after the step the other adsorbed F atoms are in the lowest arrangement that was relaxed for this record, so the energies to the gas include their rearranging.", "A separate search found no form of the adsorbed product that lies more than 0.05 eV below the path's end in r²SCAN+rVV10.", "rev-vdW-DF2's values are less sure, since the program warned of the saddle (uncompensated moments, unconfirmed state).", "In rev-vdW-DF2 the atoms' moments differ much from r²SCAN+rVV10's in the surface before the step, the saddle, the path's end and the surface after the step.", "RPBE's values are less sure, since the program warned of the saddle (uncompensated moments, unconfirmed state).", "In RPBE the atoms' moments differ much from r²SCAN+rVV10's in the surface before the step, the saddle, the path's end and the surface after the step."], "states": {"about": "All of these are r²SCAN+rVV10's, unless a key names another method. An atom's number is its place in the cell, and a bonded neighbour is any atom within about 1.3 times the sum of the covalent radii, which at a saddle can be a mere contact. Energies count from the surface before the step, with any arriving gas far away. An imaginary wavenumber is from DFT's curvature along a direction that the optimiser's model gave, so its size is a lower limit. Atoms' moments are Hirshfeld's. Where a molecule has no bound empty level, its LUMO is a state of its box. A d band's centre is taken from 10 eV below the Fermi level to 5 eV above. The dipole is the whole cell's, and is positive where its positive end is on top.", "in_order": [{"state": "the surface before the step", "is": "a minimum", "energy_eV": 0.0, "lengths_Å": {"Ru65–F67": 4.48, "Ru59–F67": 2.05}, "bonded_neighbours_Å": {"Ru59": "F67 2.05, 8 Ru at 2.59 to 2.71", "Ru65": "F66 1.84, Ru57 2.51, Ru64 2.51, Ru51 2.51, Ru49 2.51", "F67": "Ru59 2.05, Ru61 2.11"}, "bader_charges_e": {"Ru59": 0.27, "Ru65": 0.48, "F67": -0.63}, "moments_muB": {"cell": 0.68, "Ru59": 0.6, "Ru65": -0.5, "F67": 0.02}, "work_function_eV": 6.47, "d_band_centres_from_the_fermi_level_eV": {"Ru59": -1.76, "Ru65": -1.55}, "cell's_moment_by_method_muB": {"r²SCAN+rVV10": 0.7, "rev-vdW-DF2": 0.0, "RPBE": 0.0}, "dipole_e_Å": -0.8}, {"state": "the path's start", "is": "a minimum", "energy_eV": 0.06, "lengths_Å": {"Ru65–F67": 2.95, "Ru59–F67": 2.09}, "other_bonds_since_the_reactants": "Ru57–F67 formed, and Ru61–F67 parted"}, {"state": "the saddle", "is": "a saddle", "energy_eV": 0.34, "lengths_Å": {"Ru65–F67": 2.32, "Ru59–F67": 2.24}, "angles_deg": {"Ru59–F67–Ru65": 106}, "imaginary_wavenumber_per_cm": 121, "bonded_neighbours_Å": {"Ru59": "F67 2.24, 8 Ru at 2.62 to 2.76", "Ru65": "F66 1.93, F67 2.32, Ru51 2.49, Ru64 2.54, Ru57 2.55, Ru49 2.56", "F67": "Ru57 2.19, Ru59 2.24, Ru65 2.32"}, "bader_charges_e": {"Ru59": 0.19, "Ru65": 0.66, "F67": -0.67}, "moments_muB": {"cell": 0.02, "Ru59": 0.65, "Ru65": -1.46, "F67": -0.03}, "work_function_eV": 6.15, "dipole_e_Å": -0.64, "other_bonds_since_the_reactants": "Ru57–F67 formed, and Ru61–F67 parted"}, {"state": "the path's end", "is": "a minimum", "energy_eV": 0.13, "lengths_Å": {"Ru65–F67": 2.04, "Ru59–F67": 2.38}, "bonded_neighbours_Å": {"Ru59": "F67 2.38, 8 Ru at 2.60 to 2.73", "Ru65": "F66 1.99, F67 2.04, Ru51 2.51, Ru57 2.56, Ru64 2.56, Ru49 2.64", "F67": "Ru65 2.04, Ru57 2.27, Ru59 2.38"}, "bader_charges_e": {"Ru59": 0.13, "Ru65": 0.57, "F67": -0.66}, "moments_muB": {"cell": 0.96, "Ru59": 0.62, "Ru65": -0.22, "F67": 0.0}, "work_function_eV": 5.67, "dipole_e_Å": -0.4, "other_bonds_since_the_reactants": "Ru57–F67 and Ru64–F66 formed, and Ru61–F67 parted"}, {"state": "the surface after the step", "is": "a minimum", "bonded_neighbours_Å": {"Ru59": "F68 2.10, 8 Ru at 2.61 to 2.79"}, "bader_charges_e": {"Ru59": 0.23}, "moments_muB": {"cell": 0.0, "Ru59": 0.67}, "work_function_eV": 5.77, "cell's_moment_by_method_muB": {"r²SCAN+rVV10": 0.0, "rev-vdW-DF2": 0.0, "RPBE": 0.0}, "dipole_e_Å": -0.44}, {"state": "the leaving gas", "is": "a molecule of RuF₂", "lengths_Å": {"Ru65–F67": 1.87}, "bonded_neighbours_Å": {"Ru65": "F66 1.87, F67 1.87", "F67": "Ru65 1.87"}, "bader_charges_e": {"Ru65": 1.27, "F67": -0.64}, "moments_muB": {"molecule": 4.0, "Ru65": 3.52, "F66": 0.24, "F67": 0.24}, "homo_lumo_gap_eV": {"r²SCAN+rVV10": 1.95}}]}, "structures": {"about": "Positions in Å of the reacting groups and the atoms that hold them, with the vacuum along +z. The minima and saddles are r²SCAN+rVV10's. The slab is periodic in its plane, so two bonded atoms may be printed a cell apart.", "the path's start": "Ru49 4.01 5.33 13.01; Ru51 6.77 5.28 13.03; Ru57 5.43 7.39 13.76; Ru59 8.07 7.46 13.75; Ru64 5.38 3.20 13.71; Ru65 5.25 5.20 15.12; F66 5.03 5.17 16.95; F67 6.80 7.70 15.39", "the saddle": "Ru49 4.03 5.31 13.03; Ru51 6.77 5.29 12.99; Ru57 5.42 7.42 13.72; Ru59 8.07 7.46 13.73; Ru64 5.40 3.18 13.73; Ru65 5.50 5.30 15.13; F66 5.04 3.87 16.35; F67 6.70 7.25 15.49", "the path's end": "Ru49 4.03 5.32 13.04; Ru51 6.76 5.29 12.98; Ru57 5.40 7.42 13.72; Ru59 8.09 7.45 13.71; Ru64 5.40 3.22 13.75; Ru65 5.56 5.33 15.19; F66 4.67 3.65 15.75; F67 6.65 7.01 15.56"}, "notes_on_the_results": {"doubts": ["In r²SCAN+rVV10 this slab is slightly lower with weak magnetic moments, which are probably an artefact of the functional.", "The program warned of the electronic state or energy of the surface before the step (unconfirmed state).", "The program warned of the electronic state or energy of the saddle (unconfirmed state).", "The program warned of the electronic state or energy of the path's end (unconfirmed state)."]}, "run_times": ["search for an adatom's site with the learned potential PET-MAD and D3(BJ), 2 runs (70 atoms): 457 to 711 s each on 16 vCPUs (AMD EPYC, Intel Xeon).", "r²SCAN+rVV10 relaxation, with the learned potential PET-MAD choosing the steps, 17 runs (67 to 70 atoms): 198 to 3,402 s each on 16 vCPUs (AMD EPYC, AMD EPYC 9755, Intel Xeon, Intel Xeon 6975P-C).", "r²SCAN+rVV10 single point, with a search for lower electronic states, 17 runs (67 to 70 atoms): 2,214 to 11,516 s each on 16 vCPUs (AMD EPYC, AMD EPYC 9755, Intel Xeon, Intel Xeon 6975P-C, Intel Xeon Platinum 8375C).", "r²SCAN+rVV10 relaxations of a molecule in the DFT code, from several shapes and spins (3 atoms): 2,332 s on 8 vCPUs (Intel Xeon).", "starts for a second search with the learned potential PET-MAD and D3(BJ), 2 runs (70 atoms): 142 to 148 s each on 8 vCPUs (Intel Xeon).", "searches for saddles and their ends with a learned potential, and not DFT, 7 runs (70 atoms): 19 to 55 s each on one shared H100.", "single points on a second search's paths with the learned potential PET-MAD and D3(BJ), 2 runs (70 atoms): 487 to 691 s each on 4 vCPUs (AMD EPYC).", "search for the step's paths with the learned potential PET-MAD and D3(BJ), 2 runs (70 atoms): 1,084 to 2,733 s each on 16 vCPUs (AMD EPYC, Intel Xeon).", "r²SCAN+rVV10 search for saddles and their ends in the DFT code, with the learned potential PET-MAD choosing the steps (70 atoms): 44,370 s on 16 vCPUs (Intel Xeon).", "relaxations with the learned potential PET-MAD and D3(BJ) (67 atoms): 425 s on 8 vCPUs (Intel Xeon).", "r²SCAN+rVV10 relaxation of a molecule in the DFT code, with the learned potential PET-MAD choosing the steps, 2 runs (3 atoms): 42 to 88 s each on 8 vCPUs (AMD EPYC, AMD EPYC 9755).", "r²SCAN+rVV10 single point of a molecule in the DFT code, with a search for lower electronic states, 2 runs (3 atoms): 30 to 38 s each on 8 vCPUs (AMD EPYC, AMD EPYC 9755).", "rev-vdW-DF2 single point of a molecule in the DFT code, with a search for lower electronic states (3 atoms): 28 s on 8 vCPUs (AMD EPYC 9755).", "RPBE single point of a molecule in the DFT code, with a search for lower electronic states (3 atoms): 12 s on 8 vCPUs (AMD EPYC 9755).", "rev-vdW-DF2 single point, with a search for lower electronic states, 2 runs (70 atoms): 491 to 750 s each on 16 vCPUs (AMD EPYC 9755).", "RPBE single point, with a search for lower electronic states, 2 runs (70 atoms): 646 to 711 s each on 16 vCPUs (AMD EPYC 9755).", "rev-vdW-DF2 single points on 3 structures in the DFT code, with a search for lower electronic states (70 atoms): 1,683 s on 16 vCPUs (Intel Xeon 6975P-C).", "RPBE single points on 3 structures in the DFT code, with a search for lower electronic states (70 atoms): 1,934 s on 16 vCPUs (Intel Xeon 6975P-C).", "r²SCAN+rVV10 force constants by finite differences in the DFT code, 4 runs (67 to 70 atoms): 4,311 to 8,044 s each on 16 vCPUs (AMD EPYC 9755, Intel Xeon 6975P-C).", "r²SCAN+rVV10 force constants by finite differences in the DFT code (3 atoms): 231 s on 8 vCPUs (AMD EPYC 9755).", "relaxations with a learned potential, and not DFT (70 atoms): 1 s on one shared H100.", "r²SCAN+rVV10 rough relaxation of a proposed saddle across its mode in the DFT code, with the learned potential PET-MAD choosing the steps, 7 runs (70 atoms): 1,307 to 3,477 s each on 16 vCPUs (AMD EPYC 9755, Intel Xeon 6975P-C).", "r²SCAN+rVV10 rough relaxation of a proposed minimum in the DFT code, with the learned potential PET-MAD choosing the steps, 4 runs (70 atoms): 1,812 to 2,680 s each on 16 vCPUs (AMD EPYC 9755, Intel Xeon 6975P-C)."]}